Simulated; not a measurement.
{"formula": "Bi4GeSe7", "space_group": "P-3m1", "property": "Seebeck coefficient against doping and temperature", "of": {"carriers": "electrons"}, "method": {"name": "Boltzmann equation at a constant relaxation time, on HSE06's bands with spin–orbit coupling, as our own script fitted them to its levels and r²SCAN's", "program": "The DFT code and BoltzTraP2 26.3.1", "known_error": "In our tests on five undoped semimetals at 300 K, it had the wrong sign in two, and missed the measured coefficients by 8 to 79 μV/K, while it gave another, Fe₂VAl, a false gap of about 1 eV. In later tests with the DFT code on ScAs and WSi₂, whose bands overlap by over 1 eV, it had the right signs, and missed their small coefficients by up to 7 μV/K. In our tests on 16 doped crystals with gaps under 1 eV in r²SCAN, it missed 66 measured coefficients by 20 μV/K in the median, and nine in ten by under 70. Our checks add no k-points between the lines that a note describes, so a value can occasionally be off by several times what they show, above all where many bands cross near an edge, as in a supercell."}, "notes": ["The undoped values hang on the gap, and the coefficient above all on the assumption that electrons and holes have the same relaxation time. At 300 K they hold only for a perfect crystal, since a real one's defects can outnumber so few carriers.", "Each mass is that of one parabolic band with as many electrons and the same conductivity or Seebeck coefficient. Those are of the electrons alone, and count the undoped crystal's own among them.", "While one sign of carrier conducts, the coefficient depends on how the relaxation time changes with energy, and not on its length. The second set of values has scattering in proportion to the density of states, which in doped crystals missed measurements by more, nearly always falling short, and sometimes had the wrong sign.", "Doping only moves the Fermi level in the static crystal's bands, which is crude at 10²¹ per cm³. Phonon drag and polarons are left out, and whether the crystal can be so doped or so heated isn't calculated.", "The remaining notes are on the crystal's structure and ground state.", "The ground state's two gaps alone don't show whether spin–orbit coupling has inverted the bands.", "Without spin–orbit coupling, the gap in r²SCAN+rVV10 of a compound of Pb, Bi or Po can be far wider than the real one, as it is in PbTe and Bi₂Te₃.", "With spin–orbit coupling a gap in r²SCAN+rVV10 is usually too narrow, unless the bands are inverted, so it needn't be nearer the real one than the gap without."], "caution": "Some of these results are doubtful; see the notes after them.", "values": {"net_doping_per_cm3": [1e+18, 1e+19, 1e+20, 1e+21], "seebeck_coefficient_microvolt_per_K": {"300 K": [-260, -109, -36, null], "600 K": [-193, -185, -75, null], "900 K": [-82, -169, -114, null]}, "seebeck_coefficient_with_scattering_by_density_of_states_microvolt_per_K": {"300 K": [-189, -50, 19, null], "600 K": [-198, -110, 4, null], "900 K": [-142, -128, -22, null]}, "seebeck_coefficient_by_axis_microvolt_per_K": {"a": {"300 K": [-264, -114, -36, null], "600 K": [-206, -189, -75, null], "900 K": [-105, -179, -114, null]}, "c": {"300 K": [-221, -33, -16, null], "600 K": [-21, -94, -62, null], "900 K": [234, null, -128, null]}}, "conductivity_over_relaxation_time_1e18_per_ohm_m_s": {"300 K": [0.18, 1.4, 7.7, null], "600 K": [0.25, 1.2, 7.2, null], "900 K": [0.89, 1.3, 6.6, null]}, "conductivity_over_relaxation_time_by_axis_1e18_per_ohm_m_s": {"a": {"300 K": [0.24, 2.0, 11, null], "600 K": [0.35, 1.7, 11, null], "900 K": [1.2, 1.9, 9.7, null]}, "c": {"300 K": [0.049, 0.26, 0.42, null], "600 K": [0.049, 0.16, 0.37, null], "900 K": [0.18, 0.17, 0.38, null]}}, "undoped_seebeck_coefficient_microvolt_per_K": {"300 K": -121, "600 K": -78, "900 K": -64}, "undoped_seebeck_coefficient_with_scattering_by_density_of_states_microvolt_per_K": {"300 K": -225, "600 K": -171, "900 K": -141}, "undoped_seebeck_coefficient_by_axis_microvolt_per_K": {"a": {"300 K": -127, "600 K": -95, "900 K": -88}, "c": {"300 K": -70, "600 K": 133, "900 K": 254}}, "undoped_conductivity_over_relaxation_time_1e18_per_ohm_m_s": {"300 K": 0.0065, "600 K": 0.19, "900 K": 0.86}, "undoped_conductivity_over_relaxation_time_by_axis_1e18_per_ohm_m_s": {"a": {"300 K": 0.0087, "600 K": 0.27, "900 K": 1.2}, "c": {"300 K": 0.002, "600 K": 0.044, "900 K": 0.18}}, "undoped_carriers_of_each_sign_per_cm3": {"300 K": 2.2e+16, "600 K": 9.6e+17, "900 K": 6.1e+18}, "fermi_level_above_the_conduction_band_bottom_eV": {"300 K": [-0.01, 0.08, 0.29, null], "600 K": [-0.06, 0.05, 0.27, null], "900 K": [-0.05, 0.01, 0.24, null]}, "conductivity_mass_in_electron_masses": {"300 K": [0.16, 0.2, 0.37, null], "600 K": [0.21, 0.24, 0.39, null], "900 K": [0.28, 0.3, 0.43, null]}, "seebeck_mass_in_electron_masses": {"300 K": [0.16, 0.18, 0.26, null], "600 K": [0.19, 0.2, 0.28, null], "900 K": [0.23, 0.24, 0.31, null]}, "highest_power_factor_over_relaxation_time_1e10_W_per_m_K2_s": {"300 K": 1.7, "600 K": 4.5, "900 K": 11}, "doping_at_that_power_factor_per_cm3": {"300 K": 7e+18, "600 K": 2e+19, "900 K": 4e+20}, "seebeck_coefficient_at_that_power_factor_microvolt_per_K": {"300 K": -131, "600 K": -135, "900 K": -76}, "with_a_coefficient_of_at_least_100_microvolt_per_K": {"highest_power_factor_over_relaxation_time_1e10_W_per_m_K2_s": {"900 K": 8.9}, "doping_at_that_power_factor_per_cm3": {"900 K": 2e+20}, "seebeck_coefficient_at_that_power_factor_microvolt_per_K": {"900 K": -100}}, "gap_of_these_bands_eV": 0.23}, "structure": {"cell": {"a": 4.114, "c": 22.826}, "sites": [["Bi", "2d", "1/3", "2/3", 0.1542], ["Bi", "2d", "1/3", "2/3", 0.4147], ["Ge", "1a", 0, 0, 0], ["Se", "1b", 0, 0, 0.5], ["Se", "2c", 0, 0, 0.2228], ["Se", "2d", "1/3", "2/3", 0.654], ["Se", "2d", "1/3", "2/3", 0.9321]], "relaxed_in": "r²SCAN+rVV10", "starting_structure": "a calculated one from the Alexandria database"}, "ground_state": {"method": "r²SCAN+rVV10", "program": "dft", "energy_above_hull_meV_per_atom": 16, "magnetic_order": "none"}, "notes_on_the_results": {"notes": ["The bands are r²SCAN's, corrected by a fit to HSE06's own levels at 34 k-points. Near the edges the fit misses a point that is left out of it by about 3 meV, on average.", "The bands have a gap of 0.23 eV, against a gap of 0.12 eV in r²SCAN with spin–orbit coupling. HSE06 was made self-consistent on a thin k-mesh, which can widen a narrow gap by about 0.05 eV.", "The sums count the calculated bands' states within 1.2 eV of the band edges, with BoltzTraP2's limit on the Fermi function's argument (fd._FD_XMAX) set to 60. For the second set, our script finds the mean squared velocity at each energy in bins of 0.005 meV, on up to eight randomly shifted k-meshes.", "BoltzTraP2 interpolated the bands from 609 k-points that symmetry leaves distinct, and misses further points near the edges by about 2 meV. The crystal's lattice planes lie up to 22.8 Å apart, so each k-point near a band edge was put on a line of 16 across the zone, at right angles to those planes. As a check, the sums were repeated with lines of half as many, and with a Fourier series that is smoother from one line to the next, and on a coarser mesh of the interpolated bands, each time with other random shifts. That changes the given tables of Seebeck coefficients and conductivities by 5% or less, with a coefficient's size taken as at least 86 μV/K and at most 500. Any that it changes by over 5%, or doesn't give, is null, as is an axis's coefficient wherever its conductivity is. So is any mass or power factor that rests on one, or itself changes by over 10%, or whose best doping isn't settled.", "The undoped crystal's own electrons and holes change the coefficient by 10 μV/K or more up to 10¹⁸ per cm³ at 600 K and up to 10¹⁹ at 900 K, and the second set's often at heavier doping and lower temperature too. Those values hang on the gap, and on giving electrons and holes the same relaxation time.", "A Seebeck coefficient is also null where the Fermi level would lie over 0.5 eV beyond the gap, which wasn't calculated.", "The values without an axis are for grains of all orientations side by side. It can conduct under 5% as well along c as it does at best, so the coefficient there is of little use, and a few carriers of the other sign can set it.", "The highest power factor is sought among the dopings of 10¹⁷ to 10²¹ per cm³ that give the coefficient the carriers' own sign, and leave the Fermi level within 0.5 eV of the gap. At 900 K it is still rising at one of those limits. At 900 K its coefficient is under 100 μV/K in size, so the carriers' own conduction of heat would leave a poor thermoelectric."]}, "run_times": {"this_property": ["r²SCAN single point, 2 runs (12 atoms): 12 s (144 k-points) and 13 s (36 k-points) on 4 vCPUs (Intel Xeon).", "r²SCAN single point with band energies (12 atoms, 144 k-points, bands at 71 k-points): 10 s on 16 vCPUs (AMD EPYC).", "r²SCAN single point with band energies (12 atoms, 144 k-points, bands at 8 k-points): 10 s on 4 vCPUs (AMD EPYC).", "r²SCAN+SOC single point with band energies, 12 runs (12 atoms, 98 k-points): from 17 s (bands at 3 k-points) to 4.7 min (bands at 77 k-points) on 16 vCPUs, summing to 24 min.", "Gaussian-process model of a hybrid's correction to the bands, 3 runs: 1 s each on 4 vCPUs (Intel Xeon), summing to 3 s.", "HSE06+SOC single point with band energies, 4 runs (12 atoms, 16 k-points, light settings): from 99 s (bands at 6 k-points) to 1.9 min (bands at 9 k-points) on 32 vCPUs (AMD EPYC), summing to 7.2 min.", "BoltzTraP2, band interpolation and Boltzmann transport, 4 runs (12 atoms, 8 bands): from 22 s (309 irreducible k-points) to 41 s (609 irreducible k-points) on 4 vCPUs (Intel Xeon), summing to 2.1 min.", "Together these used 10 vCPU-hours."]}}